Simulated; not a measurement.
{"formula": "Mn3Sn2", "space_group": "Pnma", "property": "phonon spectrum", "method": {"name": "harmonic phonons by finite displacements in r²SCAN", "program": "The DFT code for the forces and phonopy 4.13 for the interpolation, with our own scripts for the force constants and sums", "known_error": "In our tests on crystals that r²SCAN makes magnetic metals, the highest optical frequency at Γ, without any longitudinal shift, was typically 4% from the measured one and at worst 19% (12 crystals), but it gave a stable ferromagnet (hcp Co) a large imaginary mode in two programs."}, "notes": ["The force constants are from frozen waves at 8 distinct wavevectors, on a superlattice that is at least 11 Å across.", "The electrons are smeared by 0.15 eV, which weakens any anomaly that comes from the Fermi surface.", "The sums over the modes are given whether or not the crystal survives to each temperature, and leave out anharmonicity, thermal expansion, the electrons' part and the spins' part.", "The k-points can move a metal's low modes far: in our tests a denser mesh raised one by half in one metal, and made a large imaginary one real in another.", "An instability that the Fermi surface causes between the calculated wavevectors could be missed, as could a weak one to a uniform strain.", "The Debye temperature is that of a Debye spectrum with the same mean frequency, and can lie far from the usual one, which rests on the sound waves.", "The dispersion's lines are in the reciprocal axes of the conventional cell, and run from Γ up to the wave that doubles the primitive cell. A point with * is interpolated, which is least sure for the lowest branches, and can make a real mode imaginary.", "Wavevectors q are in the reciprocal axes of the conventional cell.", "The values leave out spin–orbit coupling.", "The remaining notes are on the crystal's structure and ground state.", "r²SCAN can give a metal moments that are too large, or that the real one lacks, and can choose the wrong order.", "r²SCAN's large moments on Mn made several metals' volumes over 5% too large in our tests."], "caution": "The crystal's structure or ground state is in some doubt; see the notes after the results.", "structure": {"cell": {"a": 7.609, "b": 5.597, "c": 8.669}, "sites": [["Mn", "4c", 0.0892, 0.25, 0.1209], ["Mn", "8d", 0.2339, 0.5074, 0.8691], ["Sn", "4c", 0.4019, 0.25, 0.6408], ["Sn", "4c", 0.4388, 0.25, 0.0954]], "relaxed_in": "r²SCAN", "starting_structure": "a calculated one from the Materials Project"}, "values": {"has_imaginary_modes": false, "highest_frequency_cm-1": 253, "optical_frequencies_at_gamma_cm-1": [68, 69, 70, 70, 71, 76, 83, 86, 89, 90, 92, 93, 98, 98, 99, 106, 109, 117, 122, 122, 125, 132, 137, 138, 139, 141, 145, 147, 150, 151, 152, 160, 162, 169, 169, 172, 176, 180, 185, 187, 197, 200, 205, 206, 208, 211, 213, 221, 224, 226, 227, 232, 236, 243, 247, 249, 250], "frequencies_at_zone_boundary_cm-1": {"q = (0, 0, 1/2)": [46, 46, 49, 49, 68, 68, 70, 70, 76, 76, 84, 84, 89, 89, 90, 90, 102, 102, 108, 108, 119, 119, 123, 123, 126, 126, 140, 140, 145, 145, 148, 148, 155, 155, 164, 164, 168, 168, 176, 176, 182, 182, 187, 187, 205, 205, 207, 207, 216, 216, 218, 218, 228, 228, 234, 234, 243, 243, 251, 251], "q = (1/2, 0, 0)": [50, 50, 56, 56, 72, 72, 75, 75, 82, 82, 83, 83, 88, 88, 97, 97, 102, 102, 102, 102, 122, 122, 130, 130, 135, 135, 137, 137, 143, 143, 148, 148, 153, 153, 155, 155, 167, 167, 172, 172, 176, 176, 186, 186, 200, 200, 205, 205, 218, 218, 222, 222, 229, 229, 237, 237, 245, 245, 252, 252], "q = (1/2, 0, 1/2)": [61, 61, 64, 64, 64, 64, 69, 69, 85, 85, 86, 86, 87, 87, 98, 98, 99, 99, 100, 100, 124, 124, 130, 130, 132, 132, 135, 135, 149, 149, 150, 150, 151, 151, 158, 158, 162, 162, 163, 163, 180, 180, 184, 184, 205, 205, 209, 209, 216, 216, 219, 219, 235, 235, 237, 237, 245, 245, 249, 249], "q = (1/2, 1/2, 0)": [62, 62, 62, 62, 73, 73, 73, 73, 81, 81, 81, 81, 98, 98, 98, 98, 114, 114, 114, 114, 120, 120, 120, 120, 140, 140, 140, 140, 143, 143, 143, 143, 163, 163, 163, 163, 169, 169, 169, 169, 180, 180, 180, 180, 198, 198, 198, 198, 210, 210, 210, 210, 233, 233, 233, 233, 244, 244, 244, 244], "q = (1/2, 1/2, 1/2)": [62, 62, 62, 62, 75, 75, 75, 75, 85, 85, 85, 85, 95, 95, 95, 95, 109, 109, 109, 109, 121, 121, 121, 121, 136, 136, 136, 136, 145, 145, 145, 145, 164, 164, 164, 164, 172, 172, 172, 172, 185, 185, 185, 185, 196, 196, 196, 196, 203, 203, 203, 203, 235, 235, 235, 235, 244, 244, 244, 244], "q = (0, 1/2, 1/2)": [68, 68, 69, 69, 71, 71, 79, 79, 80, 80, 81, 81, 94, 94, 96, 96, 100, 100, 112, 112, 117, 117, 125, 125, 137, 137, 138, 138, 151, 151, 153, 153, 164, 164, 164, 164, 168, 168, 180, 180, 181, 181, 183, 183, 193, 193, 199, 199, 207, 207, 208, 208, 230, 230, 236, 236, 242, 242, 245, 245], "q = (0, 1/2, 0)": [68, 68, 70, 70, 72, 72, 73, 73, 74, 74, 80, 80, 89, 89, 91, 91, 113, 113, 117, 117, 118, 118, 121, 121, 132, 132, 142, 142, 146, 146, 149, 149, 161, 161, 164, 164, 171, 171, 174, 174, 185, 185, 193, 193, 195, 195, 198, 198, 204, 204, 206, 206, 228, 228, 238, 238, 243, 243, 244, 244]}, "dispersion_cm-1": {"(ζ, 0, 0)": {"ζ = 0": [0, 0, 0, 68, 69, 70, 70, 71, 76, 83, 86, 89, 90, 92, 93, 97, 98, 99, 106, 109, 117, 122, 122, 125, 132, 137, 138, 139, 141, 145, 147, 150, 151, 152, 160, 162, 169, 169, 172, 176, 180, 185, 187, 197, 200, 205, 207, 208, 211, 213, 221, 224, 226, 227, 232, 236, 243, 247, 249, 250], "ζ = 1/4*": [27, 31, 45, 66, 67, 71, 73, 75, 76, 83, 84, 88, 89, 89, 94, 95, 99, 103, 105, 108, 121, 122, 122, 128, 132, 137, 137, 140, 144, 145, 148, 148, 152, 152, 160, 162, 164, 164, 171, 175, 176, 183, 185, 194, 198, 203, 207, 208, 214, 216, 222, 226, 226, 227, 234, 235, 246, 248, 249, 250], "ζ = 1/2": [50, 50, 56, 56, 72, 72, 75, 75, 82, 82, 83, 83, 88, 88, 97, 97, 102, 102, 102, 102, 122, 122, 130, 130, 135, 135, 137, 137, 143, 143, 148, 148, 153, 153, 155, 155, 167, 167, 172, 172, 176, 176, 186, 186, 200, 200, 205, 205, 218, 218, 222, 222, 229, 229, 237, 237, 245, 245, 252, 252]}, "(0, ζ, 0)": {"ζ = 0": [0, 0, 0, 68, 69, 70, 70, 71, 76, 83, 86, 89, 90, 92, 93, 97, 98, 99, 106, 109, 117, 122, 122, 125, 132, 137, 138, 139, 141, 145, 147, 150, 151, 152, 160, 162, 169, 169, 172, 176, 180, 185, 187, 197, 200, 205, 207, 208, 211, 213, 221, 224, 226, 227, 232, 236, 243, 247, 249, 250], "ζ = 1/4*": [39, 41, 59, 68, 69, 71, 71, 74, 76, 83, 84, 86, 89, 92, 93, 95, 104, 104, 109, 110, 118, 119, 123, 123, 126, 136, 138, 141, 142, 146, 147, 153, 157, 161, 163, 165, 168, 169, 172, 174, 185, 186, 188, 191, 199, 199, 201, 205, 206, 210, 218, 219, 225, 227, 231, 238, 243, 245, 247, 248], "ζ = 1/2": [68, 68, 70, 70, 72, 72, 73, 73, 74, 74, 80, 80, 89, 89, 91, 91, 113, 113, 117, 117, 118, 118, 121, 121, 132, 132, 142, 142, 146, 146, 149, 149, 161, 161, 164, 164, 171, 171, 174, 174, 185, 185, 193, 193, 195, 195, 198, 198, 204, 204, 206, 206, 228, 228, 238, 238, 243, 243, 244, 244]}, "(0, 0, ζ)": {"ζ = 0": [0, 0, 0, 68, 69, 70, 70, 71, 76, 83, 86, 89, 90, 92, 93, 97, 98, 99, 106, 109, 117, 122, 122, 125, 132, 137, 138, 139, 141, 145, 147, 150, 151, 152, 160, 162, 169, 169, 172, 176, 180, 185, 187, 197, 200, 205, 207, 208, 211, 213, 221, 224, 226, 227, 232, 236, 243, 247, 249, 250], "ζ = 1/4*": [24, 26, 38, 62, 64, 69, 71, 72, 73, 84, 85, 87, 88, 90, 92, 93, 99, 102, 110, 110, 116, 119, 119, 127, 129, 132, 139, 140, 144, 145, 146, 149, 154, 158, 159, 163, 165, 170, 173, 180, 182, 183, 185, 193, 198, 208, 209, 210, 210, 211, 220, 225, 225, 229, 230, 238, 243, 246, 246, 253], "ζ = 1/2": [46, 46, 49, 49, 68, 68, 70, 70, 76, 76, 84, 84, 89, 89, 90, 90, 102, 102, 108, 108, 119, 119, 123, 123, 126, 126, 140, 140, 145, 145, 148, 148, 155, 155, 164, 164, 168, 168, 176, 176, 182, 182, 187, 187, 205, 205, 207, 207, 216, 216, 218, 218, 228, 228, 234, 234, 243, 243, 251, 251]}}, "density_of_states": {"bin_width_cm-1": 20, "percent_of_modes": [0, 1, 3, 11, 12, 9, 10, 10, 12, 8, 10, 7, 7]}, "mean_frequency_cm-1": 148, "mean_frequency_by_element_cm-1": {"Mn": 171, "Sn": 114}, "debye_temperature_of_the_mean_frequency_K": 284, "widest_gap_cm-1": 0, "zero_point_energy_meV_per_atom": 27.6, "vibrational_free_energy_meV_per_atom": {"50 K": 27, "100 K": 23, "200 K": 2, "298 K": -31, "600 K": -173, "1000 K": -422}, "vibrational_entropy_J_per_K_mol_atoms": {"50 K": 4.0, "100 K": 12.8, "200 K": 26.8, "298 K": 36.1, "600 K": 53.1, "1000 K": 65.7}, "isochoric_heat_capacity_J_per_K_mol_atoms": {"50 K": 8.3, "100 K": 17.1, "200 K": 22.5, "298 K": 23.8, "600 K": 24.6, "1000 K": 24.8}, "isochoric_specific_heat_at_298_K_J_per_g_K": 0.295, "mean_on_site_force_constant_N_per_m": {"Mn": 103, "Sn": 108}, "rms_displacement_along_one_axis_at_298_K_Å": {"Mn": 0.086, "Sn": 0.089}, "rms_displacement_along_one_axis_at_0_K_Å": {"Mn": 0.045, "Sn": 0.039}, "rms_displacement_by_axis_at_298_K_Å": {"Mn": {"a": 0.087, "b": 0.078, "c": 0.092}, "Sn": {"a": 0.088, "b": 0.093, "c": 0.087}}}, "ground_state": {"method": "r²SCAN", "program": "dft", "energy_above_hull_meV_per_atom": 0, "magnetic_order": "ferromagnetic", "kind_of_order_is_decided_in_this_method": false}, "notes_on_the_results": {"notes": ["The zone's boundary is listed only where a wave doubles the cell. The softest mode there has 63% of its kinetic energy on Sn and 37% on Mn, and moves the atoms mostly along a. Sn moves furthest.", "The spectrum has no gap wider than 6 cm⁻¹.", "The forces are those of its calculated ferromagnetic order at 0 K.", "The remaining notes are on the crystal's structure and ground state.", "Learned potentials relaxed some other structures of this formula and put them higher, and DFT didn't calculate them, so one may still be lower.", "The magnetic order is undecided, since the lowest states are too close to rank with confidence."]}, "run_times": {"this_property": ["r²SCAN single point, 78 runs (spin-polarised): from 28 s (20 atoms, 128 k-points) to 5.5 min (40 atoms, 64 k-points) on 16 vCPUs, summing to 3.7 h.", "phonopy, phonon spectrum and thermal properties from given force constants (20 atoms): 2 s on 4 vCPUs (AMD EPYC).", "phonopy, phonon density of states from given force constants (20 atoms): 1 s on 4 vCPUs (AMD EPYC).", "phonopy, phonon dispersion from given force constants (20 atoms): 1 s on 4 vCPUs (AMD EPYC).", "Together these used 60 vCPU-hours."]}}